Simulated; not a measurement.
{"formula": "Mn2FeGaN", "space_group": "C2/m", "property": "magnetic ground state among collinear orders", "method": {"name": "r²SCAN", "program": "dft", "known_error": "On metals of V to Ni other than oxides and halides in our tests, it told rightly whether a magnet has a net moment or is an antiferromagnet in 82 of 96, made strong magnets' net moments 14% too large on average, and gave moments to 13 of 22 that have no magnetic order. Its competing phases and elements may have used any of our builds. Put on one zero, their energies agreed within 0.13 meV per atom in nine of ten, but about one magnetic run in fifty ended in another state."}, "notes": ["The moments are spins alone, and a site's is that within a sphere whose radius is about 0.4 of its atom's shortest bond.", "Plain r²SCAN's moments in the antiferromagnetic metals that we tested were about right where the measured ones are large, but 1 to 2 μB too high where those are about 2 μB or less. Plain r²SCAN also gives moments, small or large, to many metals that have no magnetic order."], "caution": "Some of these results are doubtful; see the notes after them.", "structure": {"cell": {"a": 5.597, "b": 5.556, "c": 3.855, "beta": 93.75}, "sites": [["Mn", "4e", 0.25, 0.25, 0], ["Fe", "2c", 0, 0, 0.5], ["Ga", "2d", 0, 0.5, 0.5], ["N", "2a", 0, 0, 0]], "relaxed_in": "r²SCAN", "starting_structure": "a calculated one, made by putting other elements into a structure from the Materials Project or the Crystallography Open Database and relaxing it with the learned potential PET-OMat"}, "values": {"magnetic_order": "antiferromagnetic", "kind_of_order_is_decided_in_this_method": true, "net_moment_μB_per_formula_unit": 0.0, "site_moments_μB": {"Mn": [2.93, -2.93], "Fe": [2.46, -2.46]}, "list_of_orders": [{"order": "the ground state's order (spins opposed in half of the Fe–Mn pairs at 2.73 Å, half of the Mn–Mn pairs at 2.83 Å, all at 3.72 Å, all of the Fe–Fe pairs at 3.72 Å and all of the bridged Mn–Mn pairs at 4.01 Å)", "energy_meV_per_magnetic_atom": -79}, {"order": "spins opposed in half of the Fe–Mn pairs at 2.73 Å, all of the Mn–Mn pairs at 2.83 Å, none at 3.72 Å, none of the Fe–Fe pairs at 3.72 Å and none of the bridged Mn–Mn pairs at 4.01 Å", "energy_meV_per_magnetic_atom": -55}, {"order": "Fe opposed to Mn (spins opposed in all of the Fe–Mn pairs at 2.73 Å, none of the Mn–Mn pairs at 2.83 Å, none at 3.72 Å, none of the Fe–Fe pairs at 3.72 Å and none of the bridged Mn–Mn pairs at 4.01 Å)", "energy_meV_per_magnetic_atom": -15.4}, {"order": "parallel spins", "energy_meV_per_magnetic_atom": 0}]}, "ground_state": {"method": "r²SCAN", "program": "dft", "energy_above_hull_meV_per_atom": 52}, "notes_on_the_results": {"notes": ["By their coarse meshes of k-points, the list's energies can be several meV off.", "The crystal's relaxation began in space group P4/mmm with 5 atoms in the primitive cell, and didn't keep that symmetry.", "Spins are parallel out to 2.78 Å, and opposed in all of the Mn–Mn pairs at 2.80 Å and in all of the Fe–Mn pairs at 2.82 Å. The pairs that N bridges at over 140° are Fe–N–Fe at 3.85 Å (180°), all opposed; and Mn–N–Mn at 3.94 Å (180°), all opposed.", "This is the lowest state found from 14 collinear starts. The list's distances and energies, per Mn or Fe atom, are from rougher runs with fewer k-points, on the structure relaxed from parallel spins. With the two compared states relaxed and with the full k-points, this state lies 111 meV per Mn or Fe atom below parallel spins. The list leaves out further states, from −15.3 up."]}}